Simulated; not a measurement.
{"formula": "WO2", "space_group": "P2_1/c", "property": "relaxed structure and ground state", "method": {"name": "RPBE", "program": "dft", "in_general": "The crystal is relaxed with density functional theory in a plane-wave PAW code, using RPBE, a GGA functional, with spin. DFT starts from a learned potential's guess (PET-MAD or PET-OMat) where that lies near the starting structure, and from the starting structure too where the guess goes far. A few collinear magnetic orders are tried wherever a moment survives, and the relaxation keeps the starting symmetry unless such an order lowers it. All this is at 0 K, for perfectly ordered crystals, without zero-point energy, spin–orbit coupling, a Hubbard U or long-range dispersion forces."}, "structure": {"cell": {"a": 5.649, "b": 4.967, "c": 5.741, "beta": 120.84}, "sites": [["W", "4e", 0.2292, 0.0063, 0.2158], ["O", "4e", 0.1117, 0.7217, 0.3793], ["O", "4e", 0.3914, 0.2004, 0.5926]], "relaxed_in": "RPBE", "starting_structure": "a guess that was made from an entry of the Crystallography Open Database, and that a learned potential may have relaxed", "before_relaxation": {"space_group": "P2_1/c", "cell": {"a": 5.564, "b": 4.899, "c": 5.664, "beta": 120.44}, "sites": [["W", "4e", 0.2309, 0.0088, 0.2162], ["O", "4e", 0.1138, 0.7212, 0.3793], ["O", "4e", 0.3901, 0.1981, 0.5916]]}}, "values": {"volume_Å3_per_atom": 11.52, "density_g_per_cm3": 10.37, "formation_energy_eV_per_atom": -1.718, "band_gap_eV": 0.0, "magnetic_order": "none"}, "notes_on_the_results": {"notes": ["Relaxed WO₂: space group P2_1/c, 12 atoms in the primitive cell, 11.52 Å³ per atom, 10.37 g/cm³", "Neighbours: W has 6 O at 1.99 to 2.11 Å and 1 W at 2.50 Å [WO₆ octahedron, angles 84 to 104°]. O1 has 3 W (1 at 1.99, 1 at 2.02 and 1 at 2.03 Å). O2 has 3 W (1 at 2.03, 1 at 2.10 and 1 at 2.11 Å).", "Formation energy: −1.718 eV per atom, from bcc W (space group Im-3m) and O₂ molecules.", "Magnetism: no moments. No lower state came from starting with parallel or opposed spins.", "Band gap (RPBE): none, so it is a metal. Its electrons could fill whole bands, but these overlap the next by at least 0.82 eV. The density of states at the Fermi level, averaged over about 0.1 eV, is 0.15 per eV per atom."]}, "run_times": {"this_calculation": ["The learned potential PET-MAD, first guess at the structure, which DFT may not use (12 atoms): 10 s on 4 vCPUs (Intel Xeon).", "RPBE single point, 9 runs (12 atoms): from 4 s (120 k-points, light settings) to 18 s (120 k-points, spin-polarised, light settings) on 4 vCPUs, summing to 89 s.", "RPBE single point, 3 runs: from 5 s (24 atoms, 75 k-points, spin-polarised, light settings) to 10 s (24 atoms, 72 k-points, spin-polarised, light settings) on 16 vCPUs, summing to 22 s.", "RPBE relaxation (12 atoms, 288 k-points, 7 steps): 11 s on 16 vCPUs (Intel Xeon).", "RPBE single point with band energies (12 atoms, 320 k-points, bands at 462 k-points): 7 s on 16 vCPUs (AMD EPYC).", "Together these used 17 vCPU-minutes."]}}